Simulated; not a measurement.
{"formula": "Sr3IrAu", "space_group": "C2/m", "property": "Bader charges", "method": {"name": "r²SCAN, with Bader's analysis of the density", "program": "our DFT code", "known_error": "In our tests on over 100 crystals, our DFT code's and VASP's mean charges of an element differed by 0.01 e in the median, and by about 0.3 e at most, in perchlorates, where our DFT code's match a calculation with all the electrons."}, "notes": ["Sites are numbered by element in the order of the structure's list, and are given only where an element's atoms differ by 0.05 e or more.", "A Bader charge is not an oxidation state: in a salt it's usually smaller, and in an alloy it also counts how the atoms share the space.", "Our own script averages the atoms' charges, and gives any maximum of the density on a bond between two like atoms of a non-metal or metalloid to those atoms.", "Electrons between the atoms, as in an electride, count as an atom's unless the density has a maximum there.", "The values leave out spin–orbit coupling."], "caution": "The crystal's structure or ground state is in some doubt; see the notes after the results.", "structure": {"cell": {"a": 17.073, "b": 4.45, "c": 8.796, "beta": 92.83}, "sites": [["Sr", "4i", 0.0631, 0, 0.1816], ["Sr", "4i", 0.2383, 0, 0.8132], ["Sr", "4i", 0.3959, 0, 0.4292], ["Ir", "4i", 0.2274, 0, 0.4631], ["Au", "4i", 0.3994, 0, 0.0673]], "relaxed_in": "r²SCAN", "starting_structure": "a calculated one from the Alexandria database"}, "values": {"mean_charges_e": {"Sr": 1.13, "Ir": -1.58, "Au": -1.8}, "charges_of_unlike_sites_e": {"Sr1": 1.19, "Sr2": 1.3, "Sr3": 0.9}, "mean_basin_volumes_Å3": {"Sr": 26.8, "Ir": 37.2, "Au": 49.2}}, "ground_state": {"method": "r²SCAN", "program": "our DFT code", "energy_above_hull_meV_per_atom": 69, "magnetic_order": "antiferromagnetic", "kind_of_order_is_decided_in_this_method": false}, "notes_on_the_results": {"notes": ["The remaining notes are on the crystal's structure and ground state.", "The magnetic order is undecided, since the lowest states are too close to rank with confidence. DFT often gives a metal weak moments that the real one lacks, so this one's may not be real.", "Spin–orbit coupling takes the ground state's largest spin moment from 0.26 to 0.17 μB."]}, "run_times": {"this_property": ["Our DFT code, r²SCAN single point with Bader charges (20 atoms, 180 k-points, spin-polarised): 5.6 min on 16 vCPUs (AMD EPYC)."]}}